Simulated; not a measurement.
{"formula": "Sr2PdZn5", "space_group": "Cmcm", "property": "Bader charges", "method": {"name": "r²SCAN, with Bader's analysis of the density", "program": "our DFT code", "known_error": "In our tests on over 100 crystals, our DFT code's and VASP's mean charges of an element differed by 0.01 e in the median, and by about 0.3 e at most, in perchlorates, where our DFT code's match a calculation with all the electrons."}, "notes": ["Sites are numbered by element in the order of the structure's list, and are given only where an element's atoms differ by 0.05 e or more.", "A Bader charge is not an oxidation state: in a salt it's usually smaller, and in an alloy it also counts how the atoms share the space.", "Our own script averages the atoms' charges, and gives any maximum of the density on a bond between two like atoms of a non-metal or metalloid to those atoms.", "Electrons between the atoms, as in an electride, count as an atom's unless the density has a maximum there."], "structure": {"cell": {"a": 4.5, "b": 16.44, "c": 9.14}, "sites": [["Sr", "4a", 0, 0, 0], ["Sr", "4c", 0, 0.1969, 0.25], ["Pd", "4c", 0, 0.5617, 0.25], ["Zn", "4c", 0, 0.404, 0.25], ["Zn", "8f", 0, 0.1853, 0.6126], ["Zn", "8f", 0, 0.3455, 0.5148]], "relaxed_in": "r²SCAN", "starting_structure": "a calculated one from the Alexandria database"}, "values": {"mean_charges_e": {"Sr": 1.35, "Pd": -1.15, "Zn": -0.31}, "charges_of_unlike_sites_e": {"Sr1": 1.39, "Sr2": 1.32, "Zn1": -0.14, "Zn2": -0.39, "Zn3": -0.32}, "mean_basin_volumes_Å3": {"Sr": 19.1, "Pd": 30.4, "Zn": 20.1}}, "ground_state": {"method": "r²SCAN", "program": "our DFT code", "energy_above_hull_meV_per_atom": 50, "magnetic_order": "none"}, "run_times": {"this_property": ["Our DFT code, r²SCAN single point with Bader charges (16 atoms, 270 k-points): 26 s on 16 vCPUs (AMD EPYC)."]}}